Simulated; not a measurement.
{"formula": "Sr2MgAu3Zn4", "space_group": "P-4m2", "property": "Bader charges", "method": {"name": "r²SCAN, with Bader's analysis of the density", "program": "our DFT code", "known_error": "In our tests on over 100 crystals, our DFT code's and VASP's mean charges of an element differed by 0.01 e in the median, and by about 0.3 e at most, in perchlorates, where our DFT code's match a calculation with all the electrons."}, "notes": ["Sites are numbered by element in the order of the structure's list, and are given only where an element's atoms differ by 0.05 e or more.", "A Bader charge is not an oxidation state: in a salt it's usually smaller, and in an alloy it also counts how the atoms share the space.", "Our own script averages the atoms' charges, and gives any maximum of the density on a bond between two like atoms of a non-metal or metalloid to those atoms.", "Electrons between the atoms, as in an electride, count as an atom's unless the density has a maximum there.", "The values leave out spin–orbit coupling."], "structure": {"cell": {"a": 4.279, "c": 11.679}, "sites": [["Sr", "2g", 0, 0.5, 0.2597], ["Mg", "1a", 0, 0, 0], ["Au", "1b", 0.5, 0.5, 0], ["Au", "2g", 0, 0.5, 0.6326], ["Zn", "1c", 0.5, 0.5, 0.5], ["Zn", "1d", 0, 0, 0.5], ["Zn", "2g", 0, 0.5, 0.8566]], "relaxed_in": "r²SCAN", "starting_structure": "a calculated one from the Alexandria database"}, "values": {"mean_charges_e": {"Sr": 1.41, "Mg": 1.43, "Au": -1.28, "Zn": -0.1}, "charges_of_unlike_sites_e": {"Au1": -1.43, "Au2": -1.2, "Zn1": 0.26, "Zn2": 0.28, "Zn3": -0.47}, "mean_basin_volumes_Å3": {"Sr": 19.2, "Mg": 8.0, "Au": 29.9, "Zn": 19.4}}, "ground_state": {"method": "r²SCAN", "program": "our DFT code", "energy_above_hull_meV_per_atom": 51, "magnetic_order": "none"}, "run_times": {"this_property": ["Our DFT code, r²SCAN single point with Bader charges (10 atoms, 384 k-points): 37 s on 4 vCPUs (AMD EPYC)."]}}